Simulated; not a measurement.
{"formula": "LaHgGe", "space_group": "C2/m", "property": "Bader charges", "method": {"name": "r²SCAN, with Bader's analysis of the density", "program": "our DFT code", "known_error": "In our tests on over 100 crystals, our DFT code's and VASP's mean charges of an element differed by 0.01 e in the median, and by about 0.3 e at most, in perchlorates, where our DFT code's match a calculation with all the electrons."}, "notes": ["A Bader charge is not an oxidation state: in a salt it's usually smaller, and in an alloy it also counts how the atoms share the space.", "Our own script averages the atoms' charges, and gives any maximum of the density on a bond between two like atoms of a non-metal or metalloid to those atoms.", "Electrons between the atoms, as in an electride, count as an atom's unless the density has a maximum there.", "The values leave out spin–orbit coupling."], "structure": {"cell": {"a": 16.899, "b": 4.593, "c": 4.123, "beta": 103.28}, "sites": [["La", "4i", 0.1022, 0, 0.3457], ["Hg", "4i", 0.2822, 0, 0.1983], ["Ge", "4i", 0.4522, 0, 0.2092]], "relaxed_in": "r²SCAN", "starting_structure": "a calculated one from the Alexandria database"}, "values": {"mean_charges_e": {"La": 1.47, "Hg": -0.55, "Ge": -0.92}, "mean_basin_volumes_Å3": {"La": 23.8, "Hg": 28.9, "Ge": 25.2}}, "ground_state": {"method": "r²SCAN", "program": "our DFT code", "energy_above_hull_meV_per_atom": 0, "magnetic_order": "none"}, "run_times": {"this_property": ["Our DFT code, r²SCAN single point with Bader charges (6 atoms, 576 k-points): 50 s on 4 vCPUs (Intel Xeon)."]}}